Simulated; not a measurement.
{"formula": "Fe3Sn2", "space_group": "R-3m", "property": "dilute substitutional solute", "of": {"solute": "Si"}, "method": {"name": "r²SCAN supercell, relaxed in a fixed cell and corrected for its strain", "program": "dft", "known_error": "In pure non-magnetic metals, plain r²SCAN missed 22 measured heats of solution by 0.13 eV on average and up to 0.5, 32 changes of volume by 0.6 Å³ and up to 3.8, with transition metals' the worst, and 18 bindings with a vacancy by 0.07 eV and up to 0.2, and all three heats at saturation were 0.3 to 0.7 eV too high; no compound was checked; no magnet was checked in this functional."}, "notes": ["One atom of Si took the place of one of Sn or Fe in a ferromagnetic supercell of 60 atoms that repeats every 10.5 Å, and the atoms were relaxed in the fixed cell. Each of three unlike sites was calculated.", "An element's sites are numbered in the order in which the structure lists them.", "The values leave out spin–orbit coupling.", "The remaining notes are on the crystal's structure and ground state.", "r²SCAN puts the magnetic metals Cr, Fe and Co too low in energy beside many of their compounds, so one that has been made can seem unstable, most of all where that element is among its competing phases. r²SCAN puts grey tin, the reference for Sn, about 0.1 eV per atom too far below white tin, the metal (against the real difference in Mehl et al., arXiv:2010.07168). So a metal's formation energy can be about 0.1 eV too high for each Sn atom, as our fit to measured intermetallics also finds, with a wide scatter. That changes its energy above the hull only where elemental Sn is a competing phase.", "r²SCAN can give a metal moments that are too large, or that the real one lacks, and can choose the wrong order."], "caution": "The crystal's structure or ground state is in some doubt; see the notes after the results.", "values": {"replaces": "Sn", "site": ["Sn", "6c", 0, 0, 0.1047], "heat_of_solution_from_its_element_eV": -0.4, "chemical_potential_of_the_replaced_atom_for_that_heat_from_its_element_eV": 0.0, "heat_of_solution_at_saturation_eV": 0.68, "change_of_volume_Å3_per_solute_atom": -8.2, "solute_moment_μB": -0.2}, "structure": {"cell": {"a": 5.333, "c": 20.008}, "sites": [["Fe", "18h", 0.1596, 0.8404, 0.4468], ["Sn", "6c", 0, 0, 0.1047], ["Sn", "6c", 0, 0, 0.3303]], "relaxed_in": "r²SCAN", "starting_structure": "a calculated one from the Materials Project"}, "ground_state": {"method": "r²SCAN", "program": "dft", "energy_above_hull_meV_per_atom": 70, "magnetic_order": "ferromagnetic"}, "notes_on_the_results": {"notes": ["Its heat of solution on Sn1 is −0.40 eV, counted from Si (space group Fd-3m), so dissolving it gives off heat. By these energies the host lies above a mixture of other phases, and so can't grow in equilibrium. The conditions that those would set stand in for its growth, with a chemical potential, counted from the element at 0 K, of 0.00 eV for Sn. The heat would be 0.10 eV on Sn2 and 0.89 eV on Fe. At saturation the heat on Sn1 is 0.68 eV, with chemical potentials, counted from the elements at 0 K, of −1.09 eV for Si and 0.00 eV for Sn, in equilibrium with elemental Fe, elemental Sn and solid Fe₁₇Si from our own calculations. That heat depends on how stable solid Fe₁₇Si really is, for which only a predicted structure was used. The higher the heat at saturation, the less dissolves. The host lies 70 meV per atom above its competing phases of other formulas, and is taken as level with them for the chemical potentials, which is a convention: setting them by the host and some of those phases could move a heat by many times that much.", "With the Si on Sn1, relaxing moves the nearest atoms: 9 Fe by 0.01 to 0.13 Å inwards. The Si ends 0.32 Å off the site, and as nearest neighbours has 9 Fe at 2.53 to 2.56 Å. By the cell's stress and the host's bulk modulus, each atom of Si would shrink the crystal by 8.2 Å³, or 50% of a mean atom's volume. For the fixed cell's strain, 0.01 eV has been taken off its energy there. The Si has a moment of 0.16 μB, against the host's. It changes the crystal's net moment by +0.45 μB.", "On Sn2 the Si would change the volume by −8.0 Å³, has next to no moment, and has 6 Fe at 2.55 to 2.62 Å and 3 Sn at 3.05 Å. On Fe it would change the volume by +0.6 Å³, has next to no moment, and has 6 Fe at 2.47 to 2.62 Å and 5 Sn at 2.78 to 3.00 Å.", "No site between the atoms was calculated. Each cell was relaxed again after the Si had been pushed 0.3 Å off its place, so that no symmetry could hold it. That gained no more than 0.02 eV. A lower form may still have been missed. Zero-point motion and the entropy of vibrations are left out.", "The remaining notes are on the crystal's structure and ground state.", "Learned potentials relaxed some other structures of this formula and put them higher, and DFT didn't calculate them, so one may still be lower."]}, "run_times": {"this_property": ["Choice of a supercell: 2 s on 16 vCPUs (AMD EPYC).", "r²SCAN single point (10 atoms, 1,080 k-points, spin-polarised): 2.3 min on 16 vCPUs (AMD EPYC).", "r²SCAN single point, 5 runs (spin-polarised): from 97 s (10 atoms, 1,080 k-points) to 18 min (60 atoms, 180 k-points) on 16 vCPUs (AMD EPYC), summing to 53 min.", "r²SCAN relaxation in a fixed cell, 9 runs (60 atoms, 3×3×3 k-mesh, spin-polarised): from 4.1 min (5 steps) to 5.8 min (4 steps) on 16 vCPUs (AMD EPYC), summing to 46 min.", "Together these used 27 vCPU-hours.", "Its runs, timed or not, include those on the perfect crystal, but not any shared ones behind its elements' energies and its competing phases."]}}